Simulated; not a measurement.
{"material": "amorphous Al₀.₈Si₀.₂O₁.₆ on InGaAs₂", "family": "amorphous insulators on silicon, germanium and other cubic channels", "design": {"channel": "InGaAs2", "host": "Al", "guest": "Si", "share": 0.2, "nitrogen": 0}, "what": "one periodic stack of amorphous Al₀.₈Si₀.₂O₁.₆ and InGaAs₂(001), with two interfaces", "formula": "Al52Ga24In24As40O116Si13", "method": "A stack is periodic, with two abrupt interfaces on InGaAs₂(001), and has no native oxide, interlayer, hydrogen or fixed charge. Both of the channel's faces end in Ga and In. The insulator has just enough extra anions to take the electrons of the faces' cut bonds. The channel is an unstrained, ordered cell of eight atoms, and not a random alloy. The insulator was melted and quenched between the faces by the learned potential PET-MAD, with every mass set to 25 u, under restraints that keep the channel whole, its back bonds free of anions, the anions apart and the film unpolarised. Then r²SCAN relaxed it for up to about eight steps at one k-point, with the channel's inner planes held, and lined up the two sides by the potentials at their atoms. The insulator's edges are medians over 6 cells of the glass alone, which PET-MAD quenched and r²SCAN relaxed. They are from PBE0 with 1/ε∞ of exact exchange, in one snapshot of PET-MAD's zero-point and 300 K vibrations. The channel's edges are HSE06's at r²SCAN's lattice, with the valence edge raised as spin–orbit coupling raises r²SCAN's. The code is our DFT code, but for the channel's lattice and spin–orbit shift and the glass's ε∞, which are VASP's.", "check_against_measurements": {"summary": "This method failed its check, against internal photoemission from one group on 12 channels and photoemission from seven groups on silicon. Between channels, a change in the insulator's conduction edge over the channel's valence edge was 0.68 eV off (root mean square), where 0.5 was allowed and predicting no change gives 0.70. A change of insulator was 0.69 eV off for electrons, against 0.64, and 0.87 for holes, against 0.92. Without silica, both were about twice as far off as predicting no change. Against internal photoemission, the conduction edges of insulators other than silica lay 0.5 eV too low on silicon, on average, and 0.5 eV too high on germanium. Barriers for holes were 0.7 eV too high on average, and Al₂O₃'s and HfO₂'s on silicon 0.9 to 2.3 eV too high. Nine of the alloy channels weren't compared, SiGe among them. The channel's gap, which the barrier for electrons subtracts, is unchecked, as are the density, the permittivity and the bonds.", "properties": {}}, "caveats": ["The potential feels no long-range field, and it sets where the ions near the interface end up, and so the interface's dipole. Melting eight pairs again in r²SCAN moved their mean barriers by up to 0.7 eV, and the standard errors leave that out.", "A stack has a gap if r²SCAN gives it over 0.3 eV at its one k-point. The others are averaged in, and the mean is unsound if they are the majority.", "By our own rule, a cell is partly crystallised if its cations' strongest Bragg peak is over half a perfect crystal's. Glassy ones have 0.15 to 0.4 of it, and some lie between.", "The hybrid's gaps of these glasses can miss those of real films by about 2 eV either way. Silica's is 9.9 eV against a measured 8.9 (Afanas'ev and Stesmans, 2000)."], "against_photoemission": "This very pair wasn't compared. In the check's Al₂O₃ on InGaAs₂, the insulator's conduction edge over the channel's valence edge is 0.27 eV below one group's measured value, and the barrier for holes is 1.33 eV above what follows from that group's gap of the insulator. This design may miss by another amount.", "this_stack": {"electron_barrier_ev": 3.849, "hole_barrier_ev": 3.164, "r2scan_gap_at_one_k_point_ev": 1.042}, "mean_of_all_stacks": {"electron_barrier_ev": 3.652, "hole_barrier_ev": 3.361, "percent_with_a_gap": 100.0}, "partly_crystallised": false, "strongest_bragg_peak_of_the_cations": 0.159, "mean_atom_of_the_channel_faces": {"bonds_to_insulator_anions": 2.125, "bonds_to_insulator_cations": 0.312, "bonds_along_the_face": 0.0, "share_with_under_four_bonds": 0.062}, "largest_force_left_ev_angstrom": 0.087, "quench_ps": 13.8, "structure_from_learned_potential": {"lattice_angstrom": [[11.782, 0.0, 0.0], [0.0, 11.782, 0.0], [0.0, 0.0, 32.909]], "sites_fractional": [["Ga", 0.9875, 0.996, 0.4334], ["In", 0.3103, 0.3189, 0.4503], ["Ga", 0.0274, 0.5062, 0.4499], ["In", 0.2303, 0.7443, 0.4484], ["Ga", 0.4785, 0.993, 0.4592], ["In", 0.7866, 0.2733, 0.4508], ["Ga", 0.5263, 0.5103, 0.4315], ["In", 0.7701, 0.7721, 0.443], ["As", 0.1344, 0.382, 0.4036], ["As", 0.3941, 0.1373, 0.4112], ["As", 0.1218, 0.8757, 0.3976], ["As", 0.3854, 0.6389, 0.4022], ["As", 0.6329, 0.3623, 0.3998], ["As", 0.8875, 0.1417, 0.3972], ["As", 0.6068, 0.8857, 0.408], ["As", 0.895, 0.6261, 0.4034], ["Ga", 0.0091, 0.2566, 0.3559], ["In", 0.2596, 0.0119, 0.3596], ["Ga", 0.0009, 0.7494, 0.3569], ["In", 0.2574, 0.509, 0.3563], ["Ga", 0.5052, 0.2468, 0.3584], ["In", 0.748, 0.0038, 0.3593], ["Ga", 0.5041, 0.7608, 0.3585], ["In", 0.7578, 0.5069, 0.3584], ["As", 0.1151, 0.125, 0.3132], ["As", 0.385, 0.375, 0.3132], ["As", 0.1151, 0.625, 0.3132], ["As", 0.385, 0.875, 0.3132], ["As", 0.6151, 0.125, 0.3132], ["As", 0.885, 0.375, 0.3132], ["As", 0.6151, 0.625, 0.3132], ["As", 0.885, 0.875, 0.3132], ["Ga", 0.0, 0.0, 0.2685], ["In", 0.25, 0.25, 0.2685], ["Ga", 0.0, 0.5, 0.2685], ["In", 0.25, 0.75, 0.2685], ["Ga", 0.5, 0.0, 0.2685], ["In", 0.75, 0.25, 0.2685], ["Ga", 0.5, 0.5, 0.2685], ["In", 0.75, 0.75, 0.2685], ["As", 0.1151, 0.375, 0.2238], ["As", 0.385, 0.125, 0.2238], ["As", 0.1151, 0.875, 0.2238], ["As", 0.385, 0.625, 0.2238], ["As", 0.6151, 0.375, 0.2238], ["As", 0.885, 0.125, 0.2238], ["As", 0.6151, 0.875, 0.2238], ["As", 0.885, 0.625, 0.2238], ["Ga", 0.0, 0.25, 0.179], ["In", 0.25, 0.0, 0.179], ["Ga", 0.0, 0.75, 0.179], ["In", 0.25, 0.5, 0.179], ["Ga", 0.5, 0.25, 0.179], ["In", 0.75, 0.0, 0.179], ["Ga", 0.5, 0.75, 0.179], ["In", 0.75, 0.5, 0.179], ["As", 0.1151, 0.125, 0.1343], ["As", 0.385, 0.375, 0.1343], ["As", 0.1151, 0.625, 0.1343], ["As", 0.385, 0.875, 0.1343], ["As", 0.6151, 0.125, 0.1343], ["As", 0.885, 0.375, 0.1343], ["As", 0.6151, 0.625, 0.1343], ["As", 0.885, 0.875, 0.1343], ["Ga", 0.0013, 0.0036, 0.0904], ["In", 0.2394, 0.2619, 0.0897], ["Ga", 0.9985, 0.5031, 0.0904], ["In", 0.2475, 0.7539, 0.0879], ["Ga", 0.4969, 0.0064, 0.0887], ["In", 0.7448, 0.2516, 0.0884], ["Ga", 0.4912, 0.5038, 0.0908], ["In", 0.7429, 0.7595, 0.0919], ["As", 0.1113, 0.3887, 0.0415], ["As", 0.3778, 0.1418, 0.0472], ["As", 0.1228, 0.8947, 0.0441], ["As", 0.3673, 0.6135, 0.0421], ["As", 0.601, 0.3804, 0.0469], ["As", 0.8867, 0.1248, 0.0447], ["As", 0.6133, 0.8778, 0.0437], ["As", 0.8884, 0.6402, 0.0517], ["Ga", 0.0056, 0.2489, 0.0015], ["In", 0.2563, 0.025, 0.9972], ["Ga", 0.0021, 0.7639, 0.0079], ["In", 0.227, 0.5041, 0.9853], ["Ga", 0.45, 0.2945, 0.0039], ["In", 0.7753, 0.9783, 0.0013], ["Ga", 0.5202, 0.7144, 0.0098], ["In", 0.7502, 0.5103, 0.0146], ["O", 0.5378, 0.3827, 0.7922], ["Al", 0.1701, 0.72, 0.7382], ["Al", 0.1347, 0.9794, 0.7363], ["O", 0.1735, 0.8202, 0.5044], ["Al", 0.3357, 0.8632, 0.6028], ["O", 0.3097, 0.5788, 0.5185], ["O", 0.8327, 0.8473, 0.6828], ["O", 0.7005, 0.6987, 0.6495], ["O", 0.4615, 0.435, 0.5536], ["Si", 0.503, 0.496, 0.6913], ["Si", 0.4676, 0.4903, 0.777], ["O", 0.4159, 0.9435, 0.9835], ["O", 0.2327, 0.3758, 0.6836], ["Al", 0.0941, 0.1991, 0.927], ["O", 0.5991, 0.1232, 0.8945], ["Al", 0.9144, 0.9516, 0.5112], ["Al", 0.8024, 0.7861, 0.547], ["O", 0.4528, 0.3656, 0.6981], ["Al", 0.8566, 0.3659, 0.941], ["O", 0.1918, 0.5671, 0.6415], ["Al", 0.6814, 0.0002, 0.9037], ["O", 0.6214, 0.199, 0.8147], ["Al", 0.7125, 0.3849, 0.6504], ["Al", 0.3573, 0.9905, 0.8154], ["O", 0.2028, 0.8564, 0.7566], ["Al", 0.6006, 0.8203, 0.759], ["Al", 0.991, 0.5826, 0.7355], ["Si", 0.6635, 0.5973, 0.5009], ["O", 0.3464, 0.9154, 0.4734], ["Si", 0.3796, 0.334, 0.5722], ["Al", 0.3549, 0.8517, 0.7361], ["Al", 0.4935, 0.108, 0.5573], ["O", 0.2528, 0.3907, 0.567], ["O", 0.8684, 0.4022, 0.9912], ["O", 0.1043, 0.2224, 0.8269], ["Si", 0.1409, 0.4468, 0.6604], ["O", 0.7693, 0.9382, 0.5287], ["O", 0.8798, 0.905, 0.4584], ["Al", 0.8269, 0.684, 0.6187], ["Al", 0.3212, 0.6783, 0.6554], ["Si", 0.2728, 0.9151, 0.5164], ["O", 0.368, 0.2173, 0.8787], ["Al", 0.3053, 0.3346, 0.7277], ["O", 0.0836, 0.0719, 0.7727], ["O", 0.4643, 0.0146, 0.596], ["Al", 0.4141, 0.326, 0.9169], ["Al", 0.1147, 0.6697, 0.6116], ["Al", 0.7539, 0.9186, 0.6399], ["Si", 0.432, 0.5192, 0.517], ["O", 0.8415, 0.5257, 0.6267], ["O", 0.7218, 0.3868, 0.8397], ["O", 0.4012, 0.2204, 0.5446], ["O", 0.0292, 0.7281, 0.7216], ["O", 0.4864, 0.7423, 0.9535], ["O", 0.4542, 0.7792, 0.7673], ["O", 0.8178, 0.6416, 0.5676], ["Si", 0.7465, 0.7283, 0.8111], ["Al", 0.8317, 0.6109, 0.8858], ["O", 0.7995, 0.0536, 0.6269], ["Al", 0.6929, 0.0662, 0.522], ["O", 0.7225, 0.0743, 0.952], ["Al", 0.9355, 0.0785, 0.6058], ["Al", 0.9991, 0.3569, 0.5133], ["O", 0.6239, 0.4827, 0.6706], ["Al", 0.8013, 0.484, 0.5698], ["O", 0.2865, 0.9733, 0.6331], ["O", 0.4229, 0.5755, 0.6652], ["Al", 0.6189, 0.0473, 0.8084], ["O", 0.7371, 0.3287, 0.7613], ["Al", 0.4562, 0.5491, 0.8715], ["Al", 0.6729, 0.4077, 0.8891], ["O", 0.8213, 0.476, 0.9059], ["O", 0.1074, 0.6248, 0.5593], ["O", 0.1807, 0.4748, 0.837], ["O", 0.9857, 0.7203, 0.6348], ["O", 0.0712, 0.9278, 0.6885], ["O", 0.6331, 0.6192, 0.985], ["O", 0.8843, 0.8415, 0.9773], ["Al", 0.4616, 0.7389, 0.8204], ["Al", 0.7303, 0.2053, 0.6049], ["Al", 0.0828, 0.0943, 0.5312], ["O", 0.6446, 0.1416, 0.5664], ["Si", 0.8614, 0.3557, 0.7422], ["O", 0.4339, 0.7806, 0.6349], ["Al", 0.2065, 0.4437, 0.8864], ["O", 0.947, 0.8044, 0.5281], ["Al", 0.223, 0.1901, 0.8642], ["Al", 0.0758, 0.2277, 0.774], ["O", 0.2879, 0.7298, 0.7055], ["Al", 0.0971, 0.667, 0.9224], ["Si", 0.4593, 0.8825, 0.9422], ["O", 0.6035, 0.769, 0.7087], ["O", 0.9184, 0.4713, 0.7593], ["Si", 0.3648, 0.079, 0.719], ["O", 0.7869, 0.6193, 0.8359], ["O", 0.1813, 0.3021, 0.902], ["O", 0.3543, 0.3777, 0.9684], ["O", 0.7211, 0.3109, 0.9297], ["O", 0.0554, 0.2405, 0.5422], ["O", 0.2401, 0.0582, 0.8342], ["Al", 0.4927, 0.2623, 0.6599], ["O", 0.5386, 0.3337, 0.8824], ["O", 0.3381, 0.4536, 0.7652], ["Al", 0.7499, 0.7219, 0.704], ["O", 0.357, 0.8982, 0.9113], ["O", 0.082, 0.6455, 0.4718], ["Al", 0.066, 0.7209, 0.5184], ["O", 0.5442, 0.0443, 0.5076], ["O", 0.3573, 0.457, 0.8929], ["O", 0.3626, 0.9969, 0.7621], ["O", 0.9459, 0.2527, 0.7502], ["O", 0.1323, 0.1529, 0.9767], ["O", 0.8577, 0.6158, 0.7037], ["O", 0.3562, 0.2019, 0.7414], ["O", 0.2313, 0.7578, 0.6183], ["Al", 0.51, 0.1898, 0.8589], ["O", 0.8013, 0.8301, 0.5996], ["O", 0.6062, 0.9222, 0.649], ["O", 0.0663, 0.0918, 0.6282], ["O", 0.8856, 0.2196, 0.5998], ["O", 0.9499, 0.6916, 0.9067], ["O", 0.2176, 0.0351, 0.5289], ["O", 0.522, 0.5476, 0.7375], ["Al", 0.6367, 0.1934, 0.9388], ["O", 0.4207, 0.304, 0.6171], ["O", 0.6432, 0.2472, 0.6504], ["O", 0.6288, 0.9618, 0.7675], ["O", 0.721, 0.0065, 0.847], ["O", 0.5303, 0.6138, 0.5143], ["O", 0.2259, 0.064, 0.704], ["O", 0.5042, 0.2387, 0.9554], ["Si", 0.6618, 0.3276, 0.802], ["O", 0.6528, 0.5835, 0.4514], ["O", 0.9681, 0.2654, 0.9436], ["O", 0.1481, 0.5238, 0.9267], ["O", 0.7429, 0.7342, 0.7615], ["Al", 0.9787, 0.8103, 0.6805], ["O", 0.0991, 0.6878, 0.9752], ["O", 0.0385, 0.4999, 0.6904], ["O", 0.4324, 0.441, 0.4733], ["O", 0.585, 0.9049, 0.9238], ["O", 0.4265, 0.6947, 0.874], ["O", 0.9719, 0.0224, 0.5576], ["O", 0.1335, 0.5886, 0.7617], ["O", 0.955, 0.0058, 0.8385], ["O", 0.4121, 0.9428, 0.6979], ["Si", 0.844, 0.9414, 0.8496], ["Al", 0.4637, 0.9958, 0.6488], ["O", 0.4827, 0.055, 0.8319], ["O", 0.4458, 0.1278, 0.6772], ["O", 0.1138, 0.0997, 0.8898], ["O", 0.8301, 0.3753, 0.691], ["O", 0.8365, 0.8245, 0.8255], ["O", 0.9349, 0.416, 0.5564], ["Al", 0.571, 0.7761, 0.6567], ["O", 0.1179, 0.4381, 0.4995], ["O", 0.7762, 0.157, 0.4946], ["O", 0.0654, 0.3813, 0.6272], ["Al", 0.0855, 0.0695, 0.8322], ["O", 0.1812, 0.7391, 0.8896], ["Al", 0.8973, 0.5002, 0.6731], ["O", 0.346, 0.8581, 0.5511], ["Al", 0.1926, 0.4657, 0.7859], ["Al", 0.9967, 0.3103, 0.5891], ["Al", 0.856, 0.7966, 0.928], ["O", 0.9226, 0.3828, 0.4688], ["Al", 0.1953, 0.5049, 0.5393], ["O", 0.4622, 0.576, 0.8163], ["Al", 0.164, 0.0187, 0.656], ["O", 0.613, 0.7661, 0.8186], ["O", 0.5865, 0.542, 0.9], ["Al", 0.31, 0.7942, 0.879], ["O", 0.1691, 0.3371, 0.7591], ["O", 0.0194, 0.0461, 0.4855], ["Al", 0.6077, 0.6598, 0.9338], ["O", 0.3521, 0.8458, 0.8303], ["O", 0.7225, 0.4922, 0.5227], ["O", 0.8258, 0.92, 0.8998], ["O", 0.7406, 0.706, 0.9159], ["O", 0.7246, 0.7235, 0.5038], ["O", 0.7301, 0.3667, 0.5972]]}, "structure_after_r2scan": {"lattice_angstrom": [[11.782, 0.0, 0.0], [0.0, 11.782, 0.0], [0.0, 0.0, 32.909]], "sites_fractional": [["Ga", 0.9839, 0.9854, 0.4322], ["In", 0.304, 0.3043, 0.4511], ["Ga", 0.0235, 0.4942, 0.45], ["In", 0.2293, 0.7334, 0.45], ["Ga", 0.4721, 0.9806, 0.4597], ["In", 0.7801, 0.2625, 0.4504], ["Ga", 0.5202, 0.498, 0.4322], ["In", 0.764, 0.7598, 0.4434], ["As", 0.1327, 0.3734, 0.4032], ["As", 0.3914, 0.1284, 0.4109], ["As", 0.1213, 0.8654, 0.3984], ["As", 0.3849, 0.633, 0.4035], ["As", 0.6275, 0.3531, 0.3993], ["As", 0.8876, 0.1358, 0.3968], ["As", 0.6033, 0.878, 0.4084], ["As", 0.8923, 0.6185, 0.4035], ["Ga", 0.0068, 0.2535, 0.3558], ["In", 0.2548, 0.0063, 0.3602], ["Ga", 0.9972, 0.7448, 0.3572], ["In", 0.2551, 0.5058, 0.3572], ["Ga", 0.4993, 0.242, 0.3578], ["In", 0.7443, 0.9995, 0.3602], ["Ga", 0.5014, 0.7562, 0.3586], ["In", 0.7529, 0.5014, 0.359], ["As", 0.1151, 0.125, 0.3132], ["As", 0.385, 0.375, 0.3132], ["As", 0.1151, 0.625, 0.3132], ["As", 0.385, 0.875, 0.3132], ["As", 0.6151, 0.125, 0.3132], ["As", 0.885, 0.375, 0.3132], ["As", 0.6151, 0.625, 0.3132], ["As", 0.885, 0.875, 0.3132], ["Ga", 0.0, 0.0, 0.2685], ["In", 0.25, 0.25, 0.2685], ["Ga", 0.0, 0.5, 0.2685], ["In", 0.25, 0.75, 0.2685], ["Ga", 0.5, 0.0, 0.2685], ["In", 0.75, 0.25, 0.2685], ["Ga", 0.5, 0.5, 0.2685], ["In", 0.75, 0.75, 0.2685], ["As", 0.1151, 0.375, 0.2238], ["As", 0.385, 0.125, 0.2238], ["As", 0.1151, 0.875, 0.2238], ["As", 0.385, 0.625, 0.2238], ["As", 0.6151, 0.375, 0.2238], ["As", 0.885, 0.125, 0.2238], ["As", 0.6151, 0.875, 0.2238], ["As", 0.885, 0.625, 0.2238], ["Ga", 0.0, 0.25, 0.179], ["In", 0.25, 0.0, 0.179], ["Ga", 0.0, 0.75, 0.179], ["In", 0.25, 0.5, 0.179], ["Ga", 0.5, 0.25, 0.179], ["In", 0.75, 0.0, 0.179], ["Ga", 0.5, 0.75, 0.179], ["In", 0.75, 0.5, 0.179], ["As", 0.1151, 0.125, 0.1343], ["As", 0.385, 0.375, 0.1343], ["As", 0.1151, 0.625, 0.1343], ["As", 0.385, 0.875, 0.1343], ["As", 0.6151, 0.125, 0.1343], ["As", 0.885, 0.375, 0.1343], ["As", 0.6151, 0.625, 0.1343], ["As", 0.885, 0.875, 0.1343], ["Ga", 0.0019, 0.0015, 0.0898], ["In", 0.2418, 0.2582, 0.0893], ["Ga", 0.0001, 0.5007, 0.09], ["In", 0.2489, 0.7514, 0.0873], ["Ga", 0.4986, 0.0027, 0.0885], ["In", 0.7463, 0.2484, 0.0882], ["Ga", 0.4922, 0.5008, 0.0901], ["In", 0.7449, 0.7566, 0.0913], ["As", 0.1092, 0.3813, 0.0414], ["As", 0.3767, 0.1324, 0.0469], ["As", 0.12, 0.8883, 0.0432], ["As", 0.3642, 0.6053, 0.0417], ["As", 0.5985, 0.3718, 0.0462], ["As", 0.8832, 0.1182, 0.0438], ["As", 0.611, 0.8704, 0.0427], ["As", 0.8871, 0.6328, 0.0506], ["Ga", 0.9957, 0.2471, 0.0007], ["In", 0.253, 0.0176, 0.9962], ["Ga", 1.0, 0.7557, 0.0065], ["In", 0.2245, 0.492, 0.9844], ["Ga", 0.4472, 0.2837, 0.003], ["In", 0.7742, 0.9678, 0.0003], ["Ga", 0.5187, 0.7042, 0.0097], ["In", 0.7495, 0.5002, 0.0139], ["O", 0.528, 0.3607, 0.7923], ["Al", 0.1583, 0.6958, 0.7378], ["Al", 0.1255, 0.9557, 0.736], ["O", 0.173, 0.8033, 0.5074], ["Al", 0.3216, 0.8247, 0.604], ["O", 0.3015, 0.5675, 0.5177], ["O", 0.821, 0.8256, 0.6818], ["O", 0.6909, 0.6765, 0.6476], ["O", 0.4529, 0.4296, 0.5554], ["Si", 0.4908, 0.4666, 0.6911], ["Si", 0.4569, 0.4671, 0.7768], ["O", 0.4094, 0.9321, 0.9823], ["O", 0.2222, 0.3526, 0.6844], ["Al", 0.0868, 0.1823, 0.9271], ["O", 0.591, 0.1055, 0.8937], ["Al", 0.9081, 0.9361, 0.5092], ["Al", 0.7971, 0.7695, 0.5461], ["O", 0.4434, 0.3358, 0.6982], ["Al", 0.8486, 0.3496, 0.9399], ["O", 0.1779, 0.5412, 0.6416], ["Al", 0.6728, 0.9826, 0.9025], ["O", 0.6118, 0.1772, 0.814], ["Al", 0.6979, 0.354, 0.6522], ["Al", 0.3474, 0.9693, 0.8152], ["O", 0.1926, 0.8319, 0.756], ["Al", 0.5893, 0.7985, 0.7572], ["Al", 0.9795, 0.5578, 0.735], ["Si", 0.6579, 0.5799, 0.5017], ["O", 0.3428, 0.9002, 0.4752], ["Si", 0.3724, 0.3238, 0.5715], ["Al", 0.345, 0.8269, 0.7354], ["Al", 0.4942, 0.1073, 0.5562], ["O", 0.245, 0.3777, 0.5658], ["O", 0.865, 0.3862, 0.9903], ["O", 0.0942, 0.2006, 0.8265], ["Si", 0.1287, 0.4201, 0.6607], ["O", 0.7628, 0.9202, 0.5266], ["O", 0.8751, 0.8932, 0.4561], ["Al", 0.8197, 0.6663, 0.6175], ["Al", 0.307, 0.6455, 0.656], ["Si", 0.2709, 0.9002, 0.5188], ["O", 0.3593, 0.1975, 0.8784], ["Al", 0.2948, 0.3089, 0.7282], ["O", 0.0742, 0.0486, 0.7724], ["O", 0.4673, 0.0379, 0.5998], ["Al", 0.4063, 0.3077, 0.9162], ["Al", 0.0992, 0.6434, 0.6119], ["Al", 0.7403, 0.8975, 0.6387], ["Si", 0.4244, 0.5082, 0.5172], ["O", 0.842, 0.5111, 0.6249], ["O", 0.7134, 0.365, 0.839], ["O", 0.4007, 0.217, 0.5411], ["O", 0.0176, 0.7034, 0.7209], ["O", 0.479, 0.7275, 0.9538], ["O", 0.4447, 0.7539, 0.7664], ["O", 0.8134, 0.6247, 0.5662], ["Si", 0.7365, 0.7093, 0.81], ["Al", 0.8237, 0.5936, 0.8849], ["O", 0.7893, 0.032, 0.6258], ["Al", 0.6888, 0.0494, 0.5199], ["O", 0.7157, 0.0573, 0.9506], ["Al", 0.9286, 0.0526, 0.6053], ["Al", 0.993, 0.3412, 0.5124], ["O", 0.6118, 0.4575, 0.6698], ["Al", 0.7956, 0.4657, 0.5713], ["O", 0.2887, 0.9449, 0.6322], ["O", 0.4052, 0.541, 0.6656], ["Al", 0.6073, 0.026, 0.807], ["O", 0.7262, 0.305, 0.7606], ["Al", 0.4487, 0.5288, 0.871], ["Al", 0.6648, 0.3897, 0.8884], ["O", 0.8126, 0.459, 0.905], ["O", 0.0974, 0.6065, 0.5589], ["O", 0.1705, 0.4554, 0.8364], ["O", 0.9749, 0.7021, 0.6346], ["O", 0.0648, 0.9016, 0.6881], ["O", 0.6289, 0.6071, 0.9847], ["O", 0.8791, 0.8293, 0.9761], ["Al", 0.453, 0.7176, 0.8197], ["Al", 0.7272, 0.1814, 0.6049], ["Al", 0.0771, 0.0763, 0.5308], ["O", 0.6475, 0.1322, 0.5627], ["Si", 0.8506, 0.3314, 0.7415], ["O", 0.4218, 0.743, 0.6336], ["Al", 0.198, 0.4255, 0.8858], ["O", 0.9404, 0.7887, 0.5259], ["Al", 0.214, 0.1698, 0.8639], ["Al", 0.0645, 0.204, 0.7735], ["O", 0.277, 0.7038, 0.7053], ["Al", 0.0891, 0.6502, 0.9214], ["Si", 0.4511, 0.8666, 0.9415], ["O", 0.5926, 0.7459, 0.707], ["O", 0.9073, 0.4464, 0.7588], ["Si", 0.3551, 0.0544, 0.7195], ["O", 0.7786, 0.601, 0.835], ["O", 0.1732, 0.284, 0.9012], ["O", 0.3505, 0.3652, 0.9679], ["O", 0.7127, 0.2943, 0.9295], ["O", 0.0491, 0.2231, 0.5406], ["O", 0.2305, 0.037, 0.8342], ["Al", 0.479, 0.2351, 0.6579], ["O", 0.5303, 0.3149, 0.8819], ["O", 0.3277, 0.4282, 0.7655], ["Al", 0.7386, 0.6992, 0.7025], ["O", 0.3471, 0.8788, 0.9111], ["O", 0.0794, 0.6334, 0.4715], ["Al", 0.0606, 0.7063, 0.5183], ["O", 0.5383, 0.0326, 0.5075], ["O", 0.3487, 0.4378, 0.8922], ["O", 0.3523, 0.9714, 0.762], ["O", 0.9351, 0.2276, 0.7489], ["O", 0.1277, 0.1441, 0.9771], ["O", 0.8447, 0.5919, 0.7036], ["O", 0.3424, 0.176, 0.7431], ["O", 0.2154, 0.7308, 0.6194], ["Al", 0.5006, 0.1702, 0.8581], ["O", 0.7935, 0.8123, 0.5986], ["O", 0.5906, 0.8959, 0.6453], ["O", 0.0618, 0.056, 0.6265], ["O", 0.8826, 0.1946, 0.5995], ["O", 0.9417, 0.6738, 0.9062], ["O", 0.2131, 0.0195, 0.5302], ["O", 0.5111, 0.5215, 0.7368], ["Al", 0.6287, 0.1759, 0.9377], ["O", 0.4092, 0.2894, 0.6164], ["O", 0.6305, 0.2189, 0.6493], ["O", 0.6166, 0.9399, 0.7662], ["O", 0.7099, 0.9862, 0.8456], ["O", 0.5237, 0.6015, 0.5134], ["O", 0.2176, 0.0375, 0.7031], ["O", 0.4966, 0.2214, 0.955], ["Si", 0.6523, 0.3056, 0.8016], ["O", 0.6505, 0.563, 0.4523], ["O", 0.9605, 0.2499, 0.9426], ["O", 0.1414, 0.5073, 0.9263], ["O", 0.7306, 0.714, 0.7604], ["Al", 0.9675, 0.7887, 0.6805], ["O", 0.0946, 0.677, 0.9738], ["O", 0.0246, 0.4737, 0.6897], ["O", 0.4254, 0.4287, 0.4738], ["O", 0.5759, 0.8873, 0.9222], ["O", 0.4188, 0.6743, 0.8738], ["O", 0.9637, 0.004, 0.5559], ["O", 0.1222, 0.5635, 0.7607], ["O", 0.9442, 0.9884, 0.8382], ["O", 0.4045, 0.9182, 0.6977], ["Si", 0.8333, 0.9222, 0.8484], ["Al", 0.4497, 0.979, 0.6475], ["O", 0.4725, 0.0347, 0.8314], ["O", 0.4316, 0.1058, 0.6786], ["O", 0.1053, 0.0809, 0.8903], ["O", 0.8175, 0.3517, 0.6903], ["O", 0.8275, 0.8062, 0.8235], ["O", 0.9271, 0.3957, 0.556], ["Al", 0.5593, 0.7508, 0.6551], ["O", 0.1107, 0.4242, 0.4988], ["O", 0.772, 0.1333, 0.4895], ["O", 0.0593, 0.3515, 0.6269], ["Al", 0.0764, 0.0484, 0.8324], ["O", 0.1733, 0.7202, 0.8881], ["Al", 0.8831, 0.478, 0.6724], ["O", 0.347, 0.8466, 0.5537], ["Al", 0.1816, 0.4419, 0.7854], ["Al", 0.9891, 0.2886, 0.5877], ["Al", 0.8482, 0.7792, 0.9274], ["O", 0.9167, 0.3705, 0.468], ["Al", 0.1877, 0.4912, 0.5383], ["O", 0.4525, 0.5547, 0.8157], ["Al", 0.1611, 0.9881, 0.655], ["O", 0.6036, 0.7461, 0.8185], ["O", 0.5786, 0.5233, 0.9], ["Al", 0.3028, 0.7744, 0.8785], ["O", 0.1576, 0.3134, 0.759], ["O", 0.0176, 0.0289, 0.4847], ["Al", 0.5995, 0.6433, 0.9333], ["O", 0.345, 0.8249, 0.8299], ["O", 0.7116, 0.474, 0.5249], ["O", 0.8158, 0.9006, 0.8984], ["O", 0.7331, 0.6881, 0.9154], ["O", 0.7193, 0.7063, 0.5034], ["O", 0.7289, 0.345, 0.5998]]}, "definitions": "The barrier for holes is the channel's valence edge less the insulator's, and that for electrons is the insulator's conduction edge less the channel's. By our own rule, the glass's valence edge passes over one filled level for every 20 anions, which in oxides usually puts it 0.2 to 0.7 eV under the highest, and with nitrogen can put it further. Its conduction edge passes over up to as many empty levels that are spread over fewer than ten atoms.", "run_times": ["r²SCAN and HSE06 on the channel's crystal in our DFT code (8 atoms): 279 s on 16 vCPUs (AMD EPYC).", "melt, quench and vibrations of the glass with PET-MAD, 6 runs (117 atoms): 1,820 to 1,961 s each on 4 vCPUs (AMD EPYC).", "r²SCAN relaxation of the glass in our DFT code, 6 runs (117 atoms): 81 to 266 s each on 16 vCPUs (AMD EPYC).", "levels of the glass in our DFT code, once with HSE06 and twice with dielectric-dependent PBE0, 6 runs (117 atoms): 115 to 319 s each on 16 vCPUs (AMD EPYC).", "melt and quench of the insulator on the channel with PET-MAD, 10 runs (269 atoms): 1,323 to 1,539 s each on 16 vCPUs (AMD EPYC).", "r²SCAN relaxation of the stack in our DFT code, 10 runs (269 atoms): 243 to 863 s each on 16 vCPUs (AMD EPYC, Intel Xeon)."]}